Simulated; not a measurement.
{"title": "On fluorinated β-Ga₂O₃(010), with 11.6 F per nm², one Ga atom takes 1 Me₂amd in exchange for the surface's halide", "sort": "ligand exchange", "process": "A model of a step in thermal atomic layer etching. Materials and reagents are varied systematically, so this pair needn't be a known or workable etch.", "surface": "fluorinated β-Ga₂O₃(010), with 11.6 F per nm². The reacting atom is one of the top Ga atoms, chosen for its bonds to F. It starts with 3 F and 2 O as neighbours, of which no F is terminal.", "notation": "Each energy is that of its equation's right side less the left, so it's negative where energy is released. What isn't in square brackets is a gas. Me₂amd is N,N'-dimethylacetamidinate.", "series": [{"series": "On fluorides and fluorinated surfaces, a metal atom takes 1 Me₂amd in exchange for the surface's halide", "what_changes": "the surface", "here": "fluorinated β-Ga₂O₃(010), with 11.6 F per nm²"}, {"series": "On fluorinated β-Ga₂O₃(010), with 11.6 F per nm², one Ga atom takes 1 of an anionic ligand in exchange for the surface's halide", "what_changes": "the ligand", "here": "Me₂amd"}, {"series": "On fluorinated β-Ga₂O₃(010), with 11.6 F per nm², one Ga atom takes one Me₂amd after another", "what_changes": "their number", "here": 1}], "method": {"slab": "The slab was cut from the bulk crystal, with 6 planes, of which the lowest 2 are held. Some of the top layer's O were each exchanged for two F, at places that were sought with the learned potential PET-MAD and ranked in r²SCAN+rVV10. Its back has the same ending, which is held too. For this record DFT relaxed all but the 48 held atoms of the slab's 136 (Ga₄₈O₅₆F₃₂), in a periodic cell of 11.59 by 12.21 Å at 104° (1.37 nm²) that is 30 Å high.", "dft": "Plane-wave PAW DFT in our DFT code, with a cutoff of 570 eV (around which the plane waves fade out), the Γ point alone, Gaussian smearing of 0.02 eV and a dipole correction. Each gas is one molecule in a box, at the same cutoff. Structures were converged on r²SCAN+rVV10's own forces, to 0.03 eV/Å unless a doubt says otherwise, by our optimiser, in which a learned potential only chooses the next point. Each energy is then a single point with a search for lower electronic states, magnetic ones included. The values in HSE06-D3(BJ), rev-vdW-DF2, RPBE and ωB97M-V are such single points on r²SCAN+rVV10's structures, and not those methods' own minima or saddles. RPBE has no dispersion term, so can put a state that dispersion binds, as it does a large adsorbed molecule, far too high. VASP 6.6.1 repeated r²SCAN+rVV10's single points, with its own PAW datasets and a cutoff of 600 eV.", "search": "Each changed surface was searched with the potential PET-MAD-S 1.6, learned from r²SCAN without spin, with D3(BJ) added, in 144 to 624 relaxations from random starts, short hot dynamics, ligands placed anew and hops of anions. Only forms in which every ligand is whole and bonded to the reacting atom, and no other metal atom has moved by over 1.6 Å, were counted. Those counts include a deeper search, from new starts and with more moves of anions, for the surface without its Ga atom and 3 F. The vacancy was also searched without the limit on moves. Molecules' shapes and spins were searched with the learned potential OrbMol-v2. DFT relaxed the lowest one or few of each, and its own lowest is given. A lower form may exist."}, "known_errors": ["This sort missed our check against the temperatures at which chlorosilanes and TiCl₄ begin to etch fluoride powders, which tests only an order. Over 17 cases, the energy of an atom's whole removal from one flat face in r²SCAN+rVV10 put 28 of 38 like pairs (74%) in the measured order, where the mark was 75% and chance gives 50%. Those cases rest on seven slabs, and no other ligand or sort of surface was tested.", "A search with twice the effort and another seed led DFT to a form of one of the changed surfaces over 0.1 eV lower in 11 of 46 repeated cases (by up to 1.33 eV). Those repeats were made without any deeper search. On halides, slabs with 1.5 to 2.1 times the atoms changed 12 cases' energies by 0.076 eV on average (2.1% of their mean size), and by at most 0.22. VASP, on the same structures and where it found the same total moments, changed 26 cases' energies by 0.035 eV on average (1.3% of their mean size), and by at most 0.18. A finer k-mesh changed 24 cases' energies by 0.007 eV on average (0.2% of their mean size), and by at most 0.08.", "With two or more ligands on the atom, one search alone can miss a far lower form. ", "Molecules and crystals passed our check of the changes between like cases, against measured or tabulated enthalpies, which include the vibrations that these energies lack. r²SCAN+rVV10's mean errors, with their shares of the enthalpies' mean size, were 0.17 eV (5%) for 19 sublimations of halides, 0.10 eV (9%) for 13 gaseous dimers and adducts, 0.31 eV (33%) for 9 gas reactions that each exchange two to four F for Cl (half of it from InF₃ alone) and 0.33 eV (35%) for 4 reactions that form gaseous acetylacetonates. In the first two groups its values mostly lie above the enthalpies. On r²SCAN+rVV10's structures the four shares were 4, 8, 50 and 52% in HSE06-D3(BJ); 11, 10, 39 and 46% in rev-vdW-DF2; 43, 42, 41 and 53% in RPBE; 4, 5, 35 and 24% in ωB97M-V.", "Energies are electronic ones, extrapolated to no smearing, with no zero-point, thermal or entropy terms and no spin–orbit coupling. They hold for this slab and coverage, and the slab's size wasn't varied for this case.", "These are differences between minima. No barrier was calculated, nor any decomposition of the ligands, and each gas is the one written molecule, though some would condense or form larger ones."], "values": [{"quantity": "energy to take up the last ligand from its acid", "definition": "[the starting surface] + H(Me₂amd) → [the surface with 1 Me₂amd on its Ga atom and 1 F fewer] + HF", "eV": {"r²SCAN+rVV10": -1.38, "HSE06-D3(BJ)": -1.44, "rev-vdW-DF2": -1.26, "RPBE": -0.37, "ωB97M-V": -1.43, "r²SCAN+rVV10 in VASP": -1.42}, "agreement": "The 4 methods with dispersion agree on the sign, and span 0.18 eV, or 13% of r²SCAN+rVV10's value. RPBE, without dispersion, has the same sign as r²SCAN+rVV10."}, {"quantity": "energy for the atom to leave with its ligands", "definition": "[the surface with 1 Me₂amd on its Ga atom and 1 F fewer] → [the surface without its Ga atom and 3 F] + GaF₂(Me₂amd)", "eV": {"r²SCAN+rVV10": 5.61, "HSE06-D3(BJ)": 5.02, "rev-vdW-DF2": 4.57, "RPBE": 2.07, "ωB97M-V": 5.62, "r²SCAN+rVV10 in VASP": 5.7}, "agreement": "The 4 methods with dispersion agree on the sign, and span 1.05 eV, or 19% of r²SCAN+rVV10's value. RPBE, without dispersion, has the same sign as r²SCAN+rVV10."}, {"quantity": "energy for the atom to leave as its plain halide", "definition": "[the starting surface] → [the surface without its Ga atom and 3 F] + GaF₃", "eV": {"r²SCAN+rVV10": 4.97, "HSE06-D3(BJ)": 4.35, "rev-vdW-DF2": 3.98, "RPBE": 2.21, "ωB97M-V": 4.9, "r²SCAN+rVV10 in VASP": 5.04}, "agreement": "The 4 methods with dispersion agree on the sign, and span 0.99 eV, or 20% of r²SCAN+rVV10's value. RPBE, without dispersion, has the same sign as r²SCAN+rVV10."}, {"quantity": "energy of the whole removal from this site", "definition": "[the starting surface] + H(Me₂amd) → [the surface without its Ga atom and 3 F] + GaF₂(Me₂amd) + HF", "eV": {"r²SCAN+rVV10": 4.23, "HSE06-D3(BJ)": 3.58, "rev-vdW-DF2": 3.31, "RPBE": 1.7, "ωB97M-V": 4.18, "r²SCAN+rVV10 in VASP": 4.28}, "agreement": "The 4 methods with dispersion agree on the sign, and span 0.92 eV, or 22% of r²SCAN+rVV10's value. RPBE, without dispersion, has the same sign as r²SCAN+rVV10."}, {"quantity": "energy of the vacancy's healing", "definition": "[the surface without its Ga atom and 3 F] → [the surface without its Ga atom and 3 F, with its other metal atoms free to change sites]", "eV": {"r²SCAN+rVV10": -1.22, "HSE06-D3(BJ)": -1.05, "rev-vdW-DF2": -0.94, "RPBE": -0.64, "ωB97M-V": -1.12, "r²SCAN+rVV10 in VASP": -1.25}, "agreement": "The 4 methods with dispersion agree on the sign, and span 0.28 eV, or 23% of r²SCAN+rVV10's value. RPBE, without dispersion, has the same sign as r²SCAN+rVV10."}], "notes": ["The energies of leaving and removal are to the vacancy at the atom's own site. Adding the energy of healing gives them once its neighbours have moved."], "states": {"about": "All of these are r²SCAN+rVV10's, unless a key names another method. An atom's number is its place in the cell, and a bonded neighbour is any atom within about 1.3 times the sum of the covalent radii. A slab's gap and edges are those of the whole thin slab at its k-points, surface states and underside included, so they aren't the material's own. Where a molecule has no bound empty level, its LUMO is a state of its box. The dipole is the whole cell's, and is positive where its positive end is on top. Numbers differ from state to state. Positions are those of the reacting atom, its ligands and their bonded neighbours, or of the atoms around a vacancy, with the vacuum along +z.", "each": [{"state": "the starting surface", "formula": "Ga₄₈O₅₆F₃₂", "bonded_neighbours_Å": {"Ga125": "O102 1.85, O116 1.87, F109 1.93, F131 1.94, F129 1.98"}, "bonds_that_tie_it_to_the_surface_Å": {"Ga125": [1.85, 1.87, 1.93, 1.94, 1.98]}, "bader_charges_e": {"Ga125": 2.11}, "gap_eV": {"r²SCAN+rVV10": 3.34, "HSE06-D3(BJ)": 4.58}, "band_edges_from_the_vacuum_eV": {"r²SCAN+rVV10": {"highest_filled": -8.92, "lowest_empty": -5.59}, "HSE06-D3(BJ)": {"highest_filled": -9.83, "lowest_empty": -5.24}}, "dipole_e_Å": 0.0, "positions_Å": "O102 4.33 -0.01 13.62; F109 5.69 2.14 14.81; O116 2.88 2.11 14.84; Ga125 4.26 0.91 15.23; F129 5.79 0.00 16.08; F131 2.89 0.00 16.27"}, {"state": "the surface with 1 Me₂amd on its Ga atom and 1 F fewer", "formula": "Ga₄₈C₄H₉N₂O₅₆F₃₁", "other_starts_relaxed_by_dft_lie_higher_by_eV": [0.14, 0.15, 0.15], "bonded_neighbours_Å": {"Ga125": "O116 1.88, O102 1.94, N140 1.96, F109 2.01, F131 2.05, F129 2.22"}, "bonds_that_tie_it_to_the_surface_Å": {"Ga125": [1.88, 1.94, 2.01, 2.05, 2.22]}, "ligands'_bonds_to_metal_atoms_Å": ["Me₂amd: N136–Ga118 1.90, N140–Ga125 1.96"], "rise_from_its_starting_place_Å": 0.2, "bader_charges_e": {"Ga125": 2.05, "N136": -1.3, "N140": -1.28, "sum over the ligands": -0.36}, "gap_eV": {"r²SCAN+rVV10": 2.03, "HSE06-D3(BJ)": 2.99}, "band_edges_from_the_vacuum_eV": {"r²SCAN+rVV10": {"highest_filled": -6.21, "lowest_empty": -4.18}, "HSE06-D3(BJ)": {"highest_filled": -6.82, "lowest_empty": -3.83}}, "dipole_e_Å": 1.01, "positions_Å": "O102 4.35 0.07 13.78; F109 5.76 2.19 14.77; O116 2.79 2.10 14.80; Ga118 3.07 3.93 14.89; Ga125 4.23 1.07 15.43; F129 6.02 -0.06 16.10; F131 2.74 -0.04 16.31; N136 3.46 4.09 16.75; C137 2.92 5.29 17.42; C138 4.12 3.20 17.51; C139 4.59 3.69 18.86; N140 4.40 1.95 17.18; C141 4.88 1.06 18.24; H142 2.01 5.60 16.91; H143 2.64 5.06 18.44; H144 3.63 6.12 17.40; H145 3.86 3.50 19.64; H146 5.51 3.18 19.14; H147 4.78 4.76 18.82; H148 4.37 1.26 19.18; H149 4.66 0.03 17.97; H150 5.96 1.14 18.39"}, {"state": "H(Me₂amd)", "formula": "C₄H₁₀N₂", "other_starts_relaxed_by_dft_lie_higher_by_eV": [0.05], "bonded_neighbours_Å": {"H1": "N2 1.00"}, "bader_charges_e": {"H1": 0.39, "N6": -1.24}}, {"state": "HF", "formula": "HF", "bonded_neighbours_Å": {"H1": "F2 0.92"}, "bader_charges_e": {"H1": 0.72, "F2": -0.72}}, {"state": "the surface without its Ga atom and 3 F", "formula": "Ga₄₇O₅₆F₂₉", "other_starts_relaxed_by_dft_lie_higher_by_eV": [0.31], "bonded_neighbours_Å": {"Ga125": "F129 1.74, O103 1.90, O102 1.94, O115 1.96, O113 2.07", "O115": "Ga117 1.78, Ga99 1.89, Ga125 1.96", "O102": "Ga81 1.84, Ga98 1.87, Ga125 1.94", "Ga117": "F131 1.72, F110 1.94, O115 1.78, O90 1.88", "F129": "Ga125 1.74", "F127": "Ga124 1.72", "Ga97": "O112 1.91, O101 1.92, O85 1.93, O105 2.07, O73 2.13, F110 1.94", "Ga124": "F127 1.72, F109 1.87, O114 1.83, O101 1.87"}, "gap_eV": {"r²SCAN+rVV10": 3.19, "HSE06-D3(BJ)": 4.46}, "dipole_e_Å": -0.48, "positions_Å": "Ga97 4.27 13.74 13.60; O102 1.35 11.76 13.66; O115 -0.17 13.72 14.86; Ga117 1.11 14.94 15.05; Ga124 4.48 10.82 15.21; Ga125 -0.06 11.77 14.98; F127 4.19 11.77 16.62; F129 -0.16 11.69 16.72"}, {"state": "GaF₂(Me₂amd)", "formula": "GaC₄H₉N₂F₂", "bonded_neighbours_Å": {"Ga1": "F3 1.75, F2 1.75, N4 1.96, N8 1.96, C6 2.38"}, "bader_charges_e": {"Ga1": 1.96, "F2": -0.74, "F3": -0.74, "N4": -1.34, "N8": -1.34}, "homo_lumo_gap_eV": {"r²SCAN+rVV10": 4.6, "HSE06-D3(BJ)": 5.57}, "positions_Å": "Ga1 7.92 10.41 8.91; F2 8.85 11.78 9.47; F3 6.37 10.86 8.24; N4 8.90 8.96 8.01; C5 9.62 8.57 6.83; C6 8.68 8.16 9.05; C7 9.17 6.75 9.11; N8 7.98 8.77 10.00; C9 7.59 8.18 11.25; H10 10.64 8.25 7.06; H11 9.12 7.76 6.29; H12 9.69 9.43 6.16; H13 8.84 6.25 10.02; H14 8.82 6.20 8.24; H15 10.26 6.74 9.08; H16 8.45 7.89 11.86; H17 6.95 7.30 11.11; H18 7.02 8.91 11.82"}, {"state": "GaF₃", "formula": "GaF₃", "bonded_neighbours_Å": {"Ga1": "F4 1.72, F2 1.72, F3 1.72"}, "bader_charges_e": {"Ga1": 2.07, "F4": -0.69}}, {"state": "the surface without its Ga atom and 3 F, with its other metal atoms free to change sites", "formula": "Ga₄₇O₅₆F₂₉", "other_starts_relaxed_by_dft_lie_higher_by_eV": [0.27, 0.5], "bonded_neighbours_Å": {"Ga124": "O112 1.88, O114 1.89, O102 1.91, O103 1.95, F127 1.94", "O114": "Ga116 1.81, Ga124 1.89, Ga99 1.94", "O102": "Ga81 1.82, Ga98 1.89, Ga124 1.91", "Ga116": "F130 1.72, F126 1.92, O114 1.81, O90 1.85", "F127": "Ga125 1.87, Ga124 1.94", "Ga97": "O85 1.89, O111 1.89, O101 1.93, O105 2.02, O73 2.20, F126 1.94", "Ga98": "O86 1.87, O112 1.88, O102 1.89, O107 1.96, O74 1.98", "Ga125": "F128 1.86, F127 1.87, F110 1.90, F109 1.90, O103 2.02, O104 2.03"}, "gap_eV": {"r²SCAN+rVV10": 3.37, "HSE06-D3(BJ)": 4.61}, "dipole_e_Å": -0.31}]}, "run_times": ["r²SCAN+rVV10 relaxation in our DFT code, with the learned potential PET-MAD choosing the steps, 11 runs (132 to 150 atoms): 33 to 250 s each on 16 vCPUs (AMD EPYC, Intel Xeon).", "r²SCAN+rVV10 single point in our DFT code, with a search for lower electronic states, 11 runs (132 to 150 atoms): 56 to 500 s each on 16 vCPUs (AMD EPYC, AMD EPYC 9755, Intel Xeon).", "search for low forms with the learned potential PET-MAD and D3(BJ), 3 runs (132 to 150 atoms): 1,832 to 3,575 s each on 16 vCPUs (AMD EPYC, Intel Xeon).", "search for low forms with the learned potential PET-MAD and D3(BJ), 3 runs (132 to 136 atoms): 1,759 to 1,982 s each on 32 vCPUs (AMD EPYC, Intel Xeon).", "rev-vdW-DF2 single point in our DFT code, with a search for lower electronic states, 4 runs (132 to 150 atoms): 44 to 92 s each on 16 vCPUs (AMD EPYC, Intel Xeon).", "RPBE single point in our DFT code, with a search for lower electronic states, 4 runs (132 to 150 atoms): 32 to 110 s each on 16 vCPUs (AMD EPYC, AMD EPYC 9755).", "HSE06-D3(BJ) single point in our DFT code, with a search for lower electronic states, 3 runs (132 to 136 atoms): 14 to 20 s each on one H200.", "ωB97M-V single point in our DFT code, with a search for lower electronic states, 3 runs (132 to 136 atoms): 28 to 46 s each on one H200.", "HSE06-D3(BJ) single point in our DFT code, with a search for lower electronic states (150 atoms): 528 s on 16 vCPUs (Intel Xeon).", "ωB97M-V single point in our DFT code, with a search for lower electronic states (150 atoms): 3,154 s on 16 vCPUs (AMD EPYC 9755).", "search for a molecule's low forms with the learned potential OrbMol-v2, 4 runs (2 to 18 atoms): 16 to 81 s each on 8 vCPUs (AMD EPYC).", "r²SCAN+rVV10 relaxation of a molecule in our DFT code, with the learned potential OrbMol-v2 choosing the steps, 5 runs (2 to 18 atoms): 12 to 36 s each on 16 vCPUs (AMD EPYC, Intel Xeon).", "r²SCAN+rVV10 single point of a molecule in our DFT code, with a search for lower electronic states, 4 runs (2 to 16 atoms): 29 to 47 s each on 8 vCPUs (AMD EPYC).", "rev-vdW-DF2 single point of a molecule in our DFT code, with a search for lower electronic states, 3 runs (2 to 16 atoms): 18 to 47 s each on 8 vCPUs (AMD EPYC).", "RPBE single point of a molecule in our DFT code, with a search for lower electronic states, 3 runs (2 to 16 atoms): 9 to 29 s each on 8 vCPUs (AMD EPYC).", "HSE06-D3(BJ) single point of a molecule in our DFT code, with a search for lower electronic states, 2 runs (16 to 18 atoms): 27 to 115 s each on 16 vCPUs (AMD EPYC, Intel Xeon).", "ωB97M-V single point of a molecule in our DFT code, with a search for lower electronic states, 2 runs (16 to 18 atoms): 129 to 269 s each on 16 vCPUs (AMD EPYC, Intel Xeon).", "HSE06-D3(BJ) single point of a molecule in our DFT code, with a search for lower electronic states, 2 runs (2 to 4 atoms): 19 to 23 s each on 8 vCPUs (AMD EPYC).", "ωB97M-V single point of a molecule in our DFT code, with a search for lower electronic states, 2 runs (2 to 4 atoms): 61 to 66 s each on 8 vCPUs (AMD EPYC).", "r²SCAN+rVV10 single point of a molecule in our DFT code, with a search for lower electronic states (18 atoms): 50 s on 16 vCPUs (AMD EPYC).", "rev-vdW-DF2 single point of a molecule in our DFT code, with a search for lower electronic states (18 atoms): 38 s on 16 vCPUs (Intel Xeon).", "RPBE single point of a molecule in our DFT code, with a search for lower electronic states (18 atoms): 18 s on 16 vCPUs (Intel Xeon)."]}